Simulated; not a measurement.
{"formula": "CsCdP3O9", "space_group": "Pnma", "property": "spin–orbit splittings at the band edges", "method": {"name": "r²SCAN with spin–orbit coupling", "program": "dft", "known_error": "In our tests on 11 semiconductors with no atom heavier than tellurium, r²SCAN's split-off energies were typically 5% under the measured ones (in Carrier and Wei, arXiv:cond-mat/0403409), while its gaps are usually too narrow, and its spin splittings have had only one test against measurement (Sakano et al., arXiv:1205.3005)."}, "notes": ["The bands, and so the gap, were made self-consistent with spin–orbit coupling, with no atom moved.", "The crystal has an inversion, which with time reversal keeps every level twofold, so no band's spins are split.", "Coordinates of k are in the reciprocal axes of the conventional cell.", "The remaining notes are on the crystal's structure and ground state.", "The gap in r²SCAN is typically 20 to 30% too narrow, by our tests."], "values": {"r²SCAN_gap_without_the_coupling_eV": 5.27, "r²SCAN_gap_with_the_coupling_eV": 5.27, "valence_top_at": "zone-boundary point k = (0, 0.5, 0.5)", "conduction_bottom_at": "Γ", "valence_spin_splitting_meV": 0, "valence_spin_splitting_coefficient_α_eV_Å": 0, "conduction_spin_splitting_meV": 0, "conduction_spin_splitting_coefficient_α_eV_Å": 0}, "structure": {"cell": {"a": 9.622, "b": 7.533, "c": 12.69}, "sites": [["Cs", "4c", 0.1141, 0.25, 0.0838], ["Cd", "4c", 0.4857, 0.25, 0.7212], ["P", "4c", 0.2042, 0.25, 0.5412], ["P", "8d", 0.2479, 0.0517, 0.3506], ["O", "4c", 0.0966, 0.25, 0.6237], ["O", "4c", 0.293, 0.25, 0.3159], ["O", "4c", 0.3553, 0.25, 0.5681], ["O", "8d", 0.121, 0.049, 0.8679], ["O", "8d", 0.1431, 0.5143, 0.2744], ["O", "8d", 0.1735, 0.0852, 0.4624]], "relaxed_in": "r²SCAN", "starting_structure": "a measured one from the Crystallography Open Database"}, "ground_state": {"method": "r²SCAN", "program": "dft", "energy_above_hull_meV_per_atom": 0, "magnetic_order": "none"}, "notes_on_the_results": {"notes": ["Without the coupling, neither edge is a threefold level that lies clear of the other bands, so no split-off energy is given."]}, "run_times": {"this_property": ["r²SCAN+SOC single point with band energies (56 atoms, 12 k-points, with a search for the band edges over many further k-points): 55 s on 16 vCPUs (AMD EPYC)."]}}